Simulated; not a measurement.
{"formula": "BiMg2VO6", "space_group": "Pnma", "property": "the electronic and static permittivities, Born charges and optical vibrations at Γ", "method": {"name": "the dielectric response, starting from the crystal as relaxed in LDA", "program": "our DFT code", "run_in": "LDA", "as_run": ["Our DFT code calculated the response to a field and the vibrations at Γ by perturbation theory in LDA, for the relaxed crystal."], "by_quantity": ["birefringence: LDA, of the electrons alone, at long wavelengths; in size", "refractive index: LDA, of the electrons alone, at long wavelengths"], "in_general": "Perturbation theory gives the electronic permittivity and, except in most magnets, the Born charges. Where it can't take the ground state's functional, another stands in. Harmonic vibrations give the ions' part. Against measurements, r²SCAN's electronic permittivity was typically 5% off (HSE06's 2%), at worst 31% high or 66% low, and the top frequency 3%. Across 120 crystals, r²SCAN's static permittivity was typically 4% off below 20, and 21% above. Our DFT code gives the electrons' response and force constants. A repeat uses VASP. Our own scripts take slopes where runs give only forces or Berry phases, impose symmetry and sum rules, find the modes, and apply Gonze and Lee's formulas."}, "notes": ["Our DFT code calculated the response to a field and the vibrations at Γ by perturbation theory in LDA, for the relaxed crystal."], "values": {"electronic_permittivity": 4.17, "static_permittivity": 13.1, "refractive_index": 2.041, "birefringence": 0.14, "lowest_optical_vibration_at_Γ_in_cm⁻¹": 25, "highest_vibration_at_Γ_without_the_longitudinal_shift_in_cm⁻¹": 969, "highest_vibration_at_Γ_with_the_longitudinal_shift_in_cm⁻¹": 969}, "structure": {"cell": {"a": 11.97, "b": 5.392, "c": 7.829}, "sites": [["Bi", "4c", 0.0951, 0.25, 0.016], ["Mg", "4c", 0.4055, 0.25, 0.1861], ["Mg", "4c", 0.4181, 0.25, 0.7993], ["V", "4c", 0.198, 0.25, 0.4736], ["O", "4c", 0.2522, 0.25, 0.2756], ["O", "4c", 0.2993, 0.25, 0.622], ["O", "8d", 0.009, 0.5037, 0.8288], ["O", "8d", 0.1164, 0.5097, 0.4915]], "relaxed_in": "LDA", "starting_structure": "a calculated one from the Materials Project"}, "notes_on_the_results": {"notes": ["Electronic permittivity ε∞, with the ions held: 3.99 along a, 4.55 along b and 3.97 along c, with a mean of 4.17. Well below the gap and above the vibrations, the mean gives a refractive index of 2.041, and the birefringence is 0.140.", "Born charges in e, as means over directions, with their range over an element's sites: Bi +3.54, Mg +2.34 to +2.35, V +3.43, O −2.09 to −1.75.", "Static permittivity, with the ions free and the cell held: 9.36 along a, 20.1 along b and 9.97 along c, with a mean of 13.1. Of the 8.97 that the ions add to the mean, 2.67 comes from the vibration at 58 cm⁻¹ (kinetic energy 63% O, 23% Bi and 12% V) and 1.15 from that at 295 cm⁻¹ (83% O and 17% Mg). The polar vibrations' mean frequency, weighted by what each adds and taken over inverse squares, is 93 cm⁻¹.", "Optical vibrations at Γ, without the longitudinal shift, run from 25 to 969 cm⁻¹, and number 117. The lowest one's kinetic energy is 68% O, 19% Bi and 11% Mg, and the highest one's 76% O and 22% V. With the field that a long polar wave brings, the polar vibrations reach 965 cm⁻¹ at most, so the highest frequency is still the 969 of one that isn't polar."]}, "run_times": {"this_calculation": ["Our DFT code, LDA DFPT Γ-point phonons, permittivity and Born charges with their ground state (40 atoms, 24 k-points, further k-points of its own for the field's response): 4.1 min on 16 vCPUs (Intel Xeon).", "Our DFT code, LDA DFPT Γ-point phonons with their ground state (40 atoms, 105 k-points): 3.5 min on 16 vCPUs (AMD EPYC).", "Together these used 2.0 vCPU-hours."]}}